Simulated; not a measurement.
{"formula": "LaCuOTe", "space_group": "P4/nmm", "property": "relaxed structure and formation energy", "method": {"name": "r²SCAN", "program": "dft", "known_error": "On compounds other than oxides and halides in our tests, it missed measured formation enthalpies by 0.06 eV per atom and volumes by 1.6% on average. Its competing phases and elements may have used any of our builds. Put on one zero, their energies agreed within 0.13 meV per atom in nine of ten, but about one magnetic run in fifty ended in another state."}, "notes": ["A learned potential took the relaxation's first steps, and DFT finished it. No distortion of lower symmetry was looked for, except any that an order of spins or orbitals brings, so the crystal may be unstable against one.", "The values with spin–orbit coupling rest on a further run, with no atom moved. All the others leave it out.", "The hull is built from a list of measured and predicted phases of these elements, in the same method. Most of those were relaxed by a learned potential and then loosely by DFT, which in a few left the potential's cell as it was.", "In our tests the cohesive energies of 22 transition metals missed by 0.4 eV per atom on average, and a compound carries its elements' errors in proportion.", "The formation energy is relative to double hcp La, fcc Cu, O₂ molecules and trigonal Te.", "Our list of phases has no other structure of this formula, so none was compared.", "r²SCAN puts Cu's and Ag's filled d levels too high, so such a compound's gap is typically 0.6 to 1.1 eV too narrow, and can close.", "With spin–orbit coupling a gap in r²SCAN is usually too narrow, so it needn't be nearer the real one than the gap without."], "structure": {"origin_choice": 2, "cell": {"a": 4.178, "c": 9.376}, "sites": [["La", "2c", 0.25, 0.25, 0.3737], ["Cu", "2a", 0.75, 0.25, 0], ["O", "2b", 0.75, 0.25, 0.5], ["Te", "2c", 0.25, 0.25, 0.8266]], "relaxed_in": "r²SCAN", "before_relaxation": {"source": "a calculated one from the Materials Project", "space_group": "P4/nmm", "origin_choice": 2, "cell": {"a": 4.183, "c": 9.385}, "sites": [["La", "2c", 0.25, 0.25, 0.3737], ["Cu", "2a", 0.75, 0.25, 0], ["O", "2b", 0.75, 0.25, 0.5], ["Te", "2c", 0.25, 0.25, 0.8244]]}}, "values": {"formation_energy_eV_per_atom": -2.083, "energy_above_hull_meV_per_atom": 9, "cohesive_energy_eV_per_atom": 5.32, "band_gap_eV": 1.48, "gap_is_direct": true, "least_direct_gap_eV": 1.48, "density_g_per_cm3": 7.02, "volume_Å3_per_atom": 20.46, "magnetic_order": "none", "formation_energy_with_spin_orbit_eV_per_atom": -2.078, "band_gap_with_spin_orbit_eV": 1.32, "least_direct_gap_with_spin_orbit_eV": 1.32, "dimensions_of_bonding": 3, "is_polar": false, "nearest_neighbours_Å": {"La–O": 2.4, "Cu–Te": 2.65}, "neighbours": {"La": "4 O at 2.40 Å and 4 Te at 3.50 Å [LaO₄Te₄ square antiprism; 1 more Te at 4.25 Å]", "Cu": "4 Te at 2.65 Å and 4 Cu at 2.95 Å [CuTe₄ tetrahedron, angles 104 to 112°]", "O": "4 La at 2.40 Å", "Te": "4 Cu at 2.65 Å and 4 La at 3.50 Å"}, "shortest_distances_of_other_pairs_Å": {"La–La": 3.79}, "lowest_mixture_of_other_formulas": [{"formula": "La2O2Te", "space_group": "I4/mmm", "share_of_atoms": 0.625, "formation_energy_eV_per_atom": -3.302, "structure_is_from": "the Materials Project"}, {"formula": "Cu7Te4", "space_group": "P-3m1", "share_of_atoms": 0.344, "formation_energy_eV_per_atom": -0.081, "structure_is_from": "OQMD"}, {"formula": "Cu", "share_of_atoms": 0.031}], "energy_above_that_mixture_meV_per_atom": 9}, "measured": ["The measured band gap is 2.31 eV, an indirect gap, at 293 K, by optical absorption, on a single crystal, taken here to be of the form with space group P4/nmm (Liu et al., Journal of Solid State Chemistry, 2007).", "A measured gap includes the effects of vibrations and of spin–orbit coupling, which usually narrow it, and an optical one is lower again by the exciton's binding. Where the gap is indirect, a value that isn't said to be direct or indirect may be the lowest direct gap.", "Measured: band gap 2.4 eV (indirect).", "Measured: band gap 2.3 eV (ZrCuSiAs type, direct).", "Measured: band gap 2.4 eV (powder, optical measurement)."], "notes_on_the_results": {"notes": ["Through its 4 O and 4 Te, La shares faces with 4 La, edges with 4 La and 4 Cu, and corners with 4 La and 8 Cu. Through its 4 Te, Cu shares edges with 4 La and 4 Cu, and corners with 8 La and 4 Cu (Cu–Te–Cu 104°).", "The relaxed crystal is itself among the listed phases, one from the Materials Project, and the Materials Project or the COD lists a sample in its space group.", "No moments survive from a start with parallel spins.", "The band gap is direct, at Γ."]}, "run_times": {"relaxation_and_ground_state": ["r²SCAN single point, 3 runs (8 atoms): from 5 s (75 k-points) to 14 s (256 k-points) on 4 vCPUs (AMD EPYC), summing to 29 s.", "r²SCAN relaxation (8 atoms, 64 k-points, 6 steps): 10 s on 4 vCPUs (AMD EPYC).", "r²SCAN single point with band energies, 2 runs (8 atoms, 64 k-points): 5 s (bands at 3 k-points) and 8 s (bands at 58 k-points) on 4 vCPUs (AMD EPYC).", "r²SCAN+SOC single point with band energies (8 atoms, 75 k-points, bands at 10 k-points): 14 s on 4 vCPUs (AMD EPYC).", "r²SCAN+SOC single point with band energies (8 atoms, 75 k-points, with a search for the band edges over many further k-points): 9 s on 16 vCPUs (AMD EPYC).", "Together these used 6.8 vCPU-minutes."]}}